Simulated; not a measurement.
{"formula": "CaSiN2", "space_group": "I-42d", "property": "band gap under pressure", "method": {"name": "r²SCAN, from cells of slightly less and more volume with the shape and atoms relaxed, at 0 K", "program": "dft", "known_error": "In our tests of r²SCAN on nine mostly stiff crystals without moments, the gap's dE/d ln V was on average 1.0 eV from the measured one and its dE/dP 7 meV per GPa, though a soft crystal's error per GPa can be many times that."}, "notes": ["The remaining notes are on the crystal's structure and ground state.", "The gap in r²SCAN is typically 20 to 30% too narrow, by our tests."], "caution": "Some of these results are doubtful; see the notes after them.", "structure": {"cell": {"a": 5.23, "c": 7.008}, "sites": [["Ca", "4a", 0, 0, 0], ["Si", "4b", 0, 0, 0.5], ["N", "8d", 0.3534, 0.25, 0.125]], "relaxed_in": "r²SCAN", "starting_structure": "a calculated one from the Open Quantum Materials Database"}, "values": {"gap_slope_with_pressure_meV_per_GPa": 18.1, "gap_slope_with_log_volume_eV": -2.49, "least_direct_gap_slope_with_log_volume_eV": null, "hydrostatic_bulk_modulus_GPa": 138}, "ground_state": {"method": "r²SCAN", "program": "dft", "energy_above_hull_meV_per_atom": 17, "band_gap_eV": 4.5, "magnetic_order": "none"}, "notes_on_the_results": {"notes": ["With 2% less and more volume (steps of 0.02 in ln V), and the shape and atoms relaxed, the pressure changes by +2.84 and −2.66 GPa, which is a bulk modulus of 138 GPa. Each 1% of volume changes a by 0.11% and c by 0.78%.", "The r²SCAN gap changes by +48 meV when squeezed and by −52 meV when stretched, so dE/d ln V is −2.49 eV and dE/dP is 18.1 meV per GPa.", "The least direct gap changes by +33 meV when squeezed and by −97 meV when stretched. Those make no single slope. The squeezed side alone gives a dE/d ln V of −1.65 eV and the stretched side −4.84, and neither counts as a result.", "The remaining notes are on the crystal's structure and ground state.", "The crystal lies 17 meV per atom above another structure of this formula, one from our own calculations in space group P2_12_12_1."]}, "run_times": {"this_property": ["r²SCAN relaxation in a fixed cell, 5 runs (8 atoms, 384 k-points): from 9 s (2 steps) to 15 s (3 steps) on 4 vCPUs (AMD EPYC), summing to 58 s.", "r²SCAN single point with band energies, 3 runs (8 atoms, 5×5×5 k-mesh, bands at 40 k-points): 8 s each on 4 vCPUs (AMD EPYC), summing to 24 s.", "Together these used 5.5 vCPU-minutes."]}}